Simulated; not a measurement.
{"formula": "Ag2MoI4O14", "space_group": "C2/c", "property": "relaxed structure and ground state", "method": {"name": "PBE", "program": "VASP 6.6.1", "in_general": "The crystal is relaxed with density functional theory in VASP, a plane-wave PAW code, using PBE, a GGA functional, with spin. DFT starts from a learned potential's guess (PET-MAD or PET-OMat) where that lies near the starting structure, and from the starting structure too where the guess goes far. A few collinear magnetic orders are tried wherever a moment survives, and the relaxation keeps the starting symmetry unless such an order lowers it. All this is at 0 K, for perfectly ordered crystals, without zero-point energy, spin–orbit coupling, a Hubbard U or long-range dispersion forces. VASP gives the energies, forces and stresses, and our own optimiser moves the atoms and the cell, with the stress corrected for the finite cutoff."}, "values": {"volume_Å3_per_atom": 15.76, "density_g_per_cm3": 5.23, "formation_energy_eV_per_atom": -0.578, "band_gap_eV": 1.88, "least_direct_gap_eV": 1.95, "magnetic_order": "none"}, "structure": {"cell": {"a": 12.738, "b": 5.9, "c": 17.799, "beta": 98.23}, "sites": [["Ag", "8f", 0.165, 0.0101, 0.4575], ["Mo", "4e", 0, 0.9216, 0.25], ["I", "8f", 0.0451, 0.4031, 0.5873], ["I", "8f", 0.2084, 0.4975, 0.8271], ["O", "8f", 0.0115, 0.1527, 0.8585], ["O", "8f", 0.0458, 0.3009, 0.9973], ["O", "8f", 0.1082, 0.1009, 0.2554], ["O", "8f", 0.115, 0.37, 0.7481], ["O", "8f", 0.1146, 0.3925, 0.3878], ["O", "8f", 0.1644, 0.2505, 0.5671], ["O", "8f", 0.2424, 0.2532, 0.1199]], "relaxed_in": "PBE", "starting_structure": "a measured one from the Crystallography Open Database", "before_relaxation": {"space_group": "C2/c", "cell": {"a": 12.629, "b": 5.703, "c": 17.521, "beta": 99.78}, "sites": [["Ag", "8f", 0.1768, 0.0036, 0.461], ["Mo", "4e", 0, 0.9341, 0.25], ["I", "8f", 0.0413, 0.3962, 0.5886], ["I", "8f", 0.213, 0.4908, 0.8254], ["O", "8f", 0.0134, 0.1367, 0.8604], ["O", "8f", 0.0485, 0.3008, 0.9992], ["O", "8f", 0.1087, 0.1181, 0.2569], ["O", "8f", 0.1119, 0.3606, 0.7482], ["O", "8f", 0.127, 0.4086, 0.3911], ["O", "8f", 0.1612, 0.2468, 0.571], ["O", "8f", 0.2321, 0.2707, 0.1258]]}}, "measured": ["Measured at an unlisted temperature: a = 12.629 Å, b = 5.703 Å, c = 17.521 Å and β = 99.78° (Sun et al., Dalton Transactions, 2009; COD 7024506). The relaxed volume is 6.5% larger. In the measured cell, the relaxed fractional coordinates put every atom within 0.21 Å of its measured place."], "notes_on_the_results": {"notes": ["Relaxed Ag₂MoO₂(IO₃)₄: space group C2/c, 42 atoms in the primitive cell, 15.76 Å³ per atom, 5.23 g/cm³", "Neighbours: Ag has 6 O at 2.41 to 2.68 Å [distorted AgO₆ trigonal prism]. Mo has 6 O (2 at 1.73, 2 at 1.96 and 2 at 2.26 Å, the nearest two 105° apart) [MoO₆ octahedron, uneven bonds, angles 77 to 105°]. I1 has 5 O (3 at 1.84 to 1.96 and 2 at 2.37 to 2.46 Å) [IO₃ trigonal pyramid]. I2 has 3 O (1 at 1.82, 1 at 1.84 and 1 at 1.87 Å) [IO₃ trigonal pyramid]. O1 has 1 I at 1.96 Å, 1 Mo at 1.96 Å (I–O–Mo 132°) and 1 Ag at 2.62 Å. O2 and O5 have 2 I (1 at 1.84 to 1.86 and 1 at 2.37 to 2.46 Å) and 1 Ag at 2.55 to 2.61 Å. O3 has 1 Mo at 1.73 Å. O4 has 1 I at 1.87 Å and 1 Mo at 2.26 Å (I–O–Mo 130°). O6 has 1 I at 1.84 Å and 2 Ag at 2.41 and 2.68 Å. O7 has 1 I at 1.82 Å and 1 Ag at 2.46 Å (I–O–Ag 129°). The shortest Ag–Ag distance is 3.75 Å.", "Formation energy: −0.578 eV per atom, from fcc Ag (space group Fm-3m), bcc Mo (space group Im-3m), solid I₂ (space group Cmce) and O₂ molecules.", "Magnetism: no moments survive from a start with parallel spins.", "Band gap (PBE): 1.88 eV, indirect, from the zone-boundary point k = (1, 0, 0) to the zone-boundary point k = (0.5, 0.5, 0). The least direct gap is 1.95 eV, at the zone-boundary point k = (1, 0, 0). Here k is in the reciprocal axes of the conventional cell."]}, "run_times": {"this_calculation": ["The learned potential PET-MAD, first guess at the structure, which DFT may not use (42 atoms): 20 s on 4 vCPUs (AMD EPYC).", "VASP, PBE single point (42 atoms, 12 k-points, spin-polarised, light settings): 4.5 min on 32 vCPUs (AMD EPYC).", "The learned potential PET-OMat, finite-difference Hessian to precondition DFT's relaxation, 2 runs (42 atoms): 13 to 14 s each on 4 vCPUs (Intel Xeon).", "VASP, PBE relaxation, 2 runs (42 atoms): 14 min (12 k-points, 7 steps) and 25 min (36 k-points, 5 steps) on 32 vCPUs (AMD EPYC).", "VASP, PBE single point with band energies (42 atoms, 15 k-points, bands at 80 k-points): 28 min on 32 vCPUs (AMD EPYC).", "Together these used 38 vCPU-hours."]}}